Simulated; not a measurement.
{"material": "amorphous Bi₂₅Ga₁₅Te₆₀ oxide", "family": "optical oxide films and glasses", "design": {"base": "Te", "second": "Ga", "second_percent": 15, "third": "Bi", "third_percent": 25, "fourth": null, "fourth_percent": 0}, "nominal_atomic_percent": {"Bi": 8.93, "Ga": 5.36, "O": 64.29, "Te": 21.43}, "method": "The learned potential PET-MAD-S 1.6 cooled 6 melts of about 98 atoms (starting temperature 3600 to 3900 K) at 80 to 85 K/ps, with its pressure corrected to DFT's, to 45% of their starting temperature, and then to 300 K in a few ps. r²SCAN+rVV10 then relaxed each glass's atoms and volume at 0 K. Springs kept the hot anions from pairing. So fast a quench leaves more disorder than a real glass has, and the composition may really crystallise or unmix. VASP then calculated the cells in r²SCAN+rVV10 at one k-point, without spin. A cell counts as relaxed if no force is over 0.15 eV/Å. A learned potential proposes how the ions follow a strain or a field, and directions in which it slides are pinned. That can leave one cell's modulus a fifth too high. The moduli are Voigt's averages, an upper bound. Neighbours are counted within 1.32 times the cation's usual distance to its three nearest anions, and their means are over the cations. The mean bond length averages each kind of bond's median. The formation energy is from the elements' crystals and molecules, whose runs had their own cutoff and k-meshes, with no correction. The electrons' responses are plain r²SCAN's. ε∞ and the Born charges are from our DFT code, by perturbation theory on a 3×3×3 mesh, and the ions' part of κ from its r²SCAN+rVV10 forces at one k-point. For the charges and the ions' part, our DFT code first relaxed each cell's atoms and volume again, in r²SCAN+rVV10. ε∞, the other values and any relaxed structure shown are of the cells as VASP had relaxed them. The spectrum is VASP's, of independent electrons on a 2×2×2 mesh, with the empty bands raised by HSE06's shift. Tauc's line is fitted where α is 30,000 to 200,000 per cm, and no gap is given where it ends well below the cells' lowest transitions. The index is at 633 nm, from our DFT code's ε∞, with that spectrum's dispersion.", "check_against_measurements": {"summary": "Against measurements on dense films and bulk glasses of oxides and oxynitrides, this method's mean error, and its root-mean-square error in a change, were: density 1% low and 5% (45 cases); Young's modulus 18% low and 21% (29 cases); index 1% high and 3% (34 cases); dielectric constant κ 3% low and 37% (76 cases); Tauc gap 13% low and 23% (31 cases, and 1 with no value). Over amorphous materials of all sorts, they were 1% high and 2% for 50 bond lengths, and 1% high and 13% for 53 coordination numbers. No formation energy or thermal conductivity was compared. Those cases had ε∞, the Born charges and the forces from VASP, so the index and κ with our DFT code's haven't been compared with measurements.", "properties": {"density": {"bar": "met", "least_change_taken_as_resolved": "12%"}, "Young's modulus": {"bar": "missed, with an error in a change of 21% (23% among films), against a bar of 11% and 64% for predicting no change", "least_change_taken_as_resolved": "26%"}, "refractive index": {"bar": "missed, with an error in a change of 4.1% among films, against a bar of 3.5% and 19% for predicting no change", "least_change_taken_as_resolved": "7%"}, "dielectric constant κ": {"bar": "missed, with an error in a change of 37% (45% among films), against a bar of 15% and 90% for predicting no change", "least_change_taken_as_resolved": "57%"}, "Tauc gap": {"bar": "missed, with an error in a change of 23%, against a bar of 9% and 39% for predicting no change", "least_change_taken_as_resolved": "26%"}, "mean bond length": {"bar": "missed, with an error in a change of 2.7% among films, against a bar of 2% and 22% for predicting no change", "least_change_taken_as_resolved": "4%"}, "mean coordination number": {"bar": "missed, with an error in a change of 13% (15% among films), against a bar of 10% and 69% for predicting no change", "least_change_taken_as_resolved": "17%"}}}, "density_g_per_cm3": {"mean": 6.249, "standard_error": 0.088, "cells": 6}, "youngs_modulus_gpa": {"mean": 45.945, "standard_error": 3.109, "cells": 6}, "refractive_index": {"mean": 2.16, "standard_error": 0.022, "cells": 4}, "static_dielectric_constant": {"mean": 20.279, "standard_error": 1.02, "cells": 4}, "tauc_gap_ev": {"mean": 3.696, "standard_error": 0.06, "cells": 4}, "mean_coordination": {"mean": 4.505, "standard_error": 0.018, "cells": 6}, "mean_bond_length_angstrom": {"mean": 2.077, "standard_error": 0.003, "cells": 6}, "formation_energy_ev_per_atom": {"mean": -1.286, "standard_error": 0.006, "cells": 6}, "reuss_lower_bound_on_youngs_modulus_gpa": 42.013, "neighbours": {"Bi": {"O": {"number": 6.208, "median_distance_angstrom": 2.37}}, "Ga": {"O": {"number": 4.645, "median_distance_angstrom": 1.897}}, "O": {"Bi": {"number": 0.87, "median_distance_angstrom": 2.37}, "Ga": {"number": 0.381, "median_distance_angstrom": 1.897}, "Te": {"number": 1.251, "median_distance_angstrom": 1.928}}, "Te": {"O": {"number": 3.754, "median_distance_angstrom": 1.928}}}, "spectrum": {"note": "Near and below the gap it includes the defect states that so fast a quench leaves.", "photon_energy_ev": [2.7, 3.2, 3.7, 4.2, 4.7, 5.2, 5.7, 6.2, 6.7], "epsilon_2": [0.0, 0.0, 0.04, 0.571, 1.95, 3.5, 4.922, 5.645, 5.787]}, "notes_on_the_results": {"remarks": ["Cell 1's response to a field is kept, but is doubtful. Our DFT code's relaxation rearranged it, moving an atom by 1.2 Å, so the ions' part of its κ is of a different structure from its other values.", "HSE06's highest filled and lowest empty levels at Γ, which may be a defect's, lie 3.73, 3.99, 3.80, 3.47 eV apart in the cells. It puts the six levels on each side of the gap 0.84 eV further apart, on average, than r²SCAN does.", "Tauc's line is fitted to the cells' mean r²SCAN spectrum of independent electrons, raised by that much, where α is 30,000 to 200,000 cm⁻¹. α first reaches 10,000 cm⁻¹ at 3.90 eV and 100,000 cm⁻¹ at 4.50 eV.", "The cells' own indices are 2.166, 2.188, 2.189, 2.096, and those cells' mean density is 6.160 g/cm³."]}, "run_times": ["r²SCAN response to a field in our DFT code, 8 runs (98 atoms): 33 to 41 s each on one H100.", "r²SCAN+rVV10 relaxation in our DFT code, 4 runs (98 atoms): 63 to 464 s each on 8 vCPUs (AMD EPYC, Intel Xeon).", "r²SCAN+rVV10 force constants in our DFT code, along moves proposed by the learned potential PET-MAD-S 1.6, 4 runs (98 atoms): 195 to 571 s each on 8 vCPUs (AMD EPYC, Intel Xeon)."]}